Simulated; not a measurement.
{"material": "amorphous Hf₇₂W₂₈ oxide", "nominal_atomic_percent": {"Hf": 21.95, "O": 69.51, "W": 8.54}, "how_its_cells_were_made": "The learned potential PET-MAD-S 1.6 cooled 6 melts of about 100 atoms (starting temperature 4300 to 4500 K) at 96 to 99 K/ps, with its pressure corrected to DFT's, to 45% of their starting temperature, and then to 300 K in a few ps. VASP, in r²SCAN+rVV10 without spin, then relaxed each glass's atoms and volume at 0 K. Springs kept the hot anions from pairing. So fast a quench leaves more disorder than a real glass has, and the composition may really crystallise or unmix.", "cell": "Number 6 of 6. One cell's values scatter about the glass's.", "atoms_in_the_cell": {"Hf": 22, "O": 68, "W": 8}, "structure": {"method": "A learned potential's quench, last relaxed in r²SCAN+rVV10 by our DFT code.", "cubic_cell_side_angstrom": 11.016, "positions_angstrom": {"Hf": [[10.72, 10.86, 8.11], [8.56, 10.63, 2.64], [6.8, 7.65, 2.39], [8.45, 5.25, 3.72], [6.23, 4.29, 6.31], [9.71, 9.58, 10.88], [9.16, 5.23, 7.48], [6.5, 3.91, 9.89], [3.05, 4.91, 8.06], [7.45, 0.8, 10.01], [10.5, 7.83, 6.38], [10.35, 0.45, 5.11], [3.45, 3.87, 4.8], [10.28, 7.7, 2.48], [1.18, 10.77, 2.62], [3.77, 2.1, 9.17], [10.99, 2.9, 2.93], [0.85, 5.78, 4.61], [0.87, 3.15, 6.31], [5.07, 10.15, 4.14], [6.01, 3.78, 2.46], [0.65, 7.2, 9.74]], "O": [[3.59, 0.04, 9.74], [0.34, 10.41, 0.74], [6.19, 10.09, 10.26], [5.5, 3.75, 4.5], [10.38, 9.57, 3.3], [2.1, 3.21, 8.3], [1.65, 1.79, 2.41], [3.57, 10.04, 5.51], [9.18, 10.99, 9.41], [4.34, 3.95, 6.7], [10.62, 4.81, 6.16], [10.81, 9.06, 9.15], [3.76, 3.36, 2.71], [8.04, 5.04, 5.69], [7.9, 3.49, 2.97], [10.36, 9.76, 6.38], [1.75, 10.12, 7.47], [2.11, 8.75, 10.33], [8.39, 7.36, 6.98], [0.98, 0.62, 9.55], [10.34, 4.81, 3.26], [10.01, 6.99, 4.57], [8.34, 0.1, 4.69], [3.12, 5.92, 4.04], [0.06, 5.31, 10.52], [7.4, 7.49, 4.48], [10.31, 3.12, 0.92], [5.94, 0.65, 5.18], [5.54, 6.3, 6.15], [1.42, 3.85, 4.12], [4.76, 8.14, 3.3], [2.27, 6.41, 9.0], [5.78, 1.97, 9.58], [7.16, 2.51, 6.65], [2.57, 2.15, 5.51], [10.24, 0.94, 2.96], [8.29, 8.29, 9.89], [8.66, 8.9, 1.59], [10.74, 7.81, 0.49], [10.48, 6.65, 8.13], [6.71, 9.76, 2.97], [7.18, 4.8, 8.14], [8.6, 6.63, 2.25], [9.99, 3.74, 8.63], [10.51, 2.45, 4.93], [3.89, 0.43, 3.19], [1.28, 11.0, 4.67], [1.24, 7.35, 5.84], [2.77, 10.97, 1.14], [8.31, 0.22, 0.75], [2.14, 4.85, 6.2], [1.09, 6.83, 2.85], [6.08, 7.52, 0.46], [5.94, 4.42, 0.61], [6.93, 0.07, 7.89], [6.4, 5.74, 2.95], [0.66, 1.18, 6.84], [2.26, 9.04, 2.82], [8.39, 5.15, 10.56], [3.38, 6.82, 1.27], [8.17, 2.65, 10.19], [3.25, 2.27, 0.12], [9.21, 0.88, 6.87], [4.5, 4.1, 9.23], [6.1, 9.22, 5.93], [6.02, 7.8, 8.35], [3.7, 1.01, 7.43], [5.46, 1.81, 1.63]], "W": [[6.76, 7.6, 6.16], [6.54, 8.38, 9.94], [3.66, 1.74, 1.83], [3.05, 7.37, 2.85], [7.37, 0.79, 6.34], [2.51, 0.22, 6.32], [9.79, 4.06, 10.47], [2.08, 10.51, 10.48]]}}, "density": {"method": "The volume that VASP's r²SCAN+rVV10 gave after the learned potential's quench.", "known_error": "It was 4% from the measured density (root mean square) in 45 oxide glasses and dense films.", "g_per_cm3": 8.06}, "thermal_conductivity": {"method": "Calculated by the harmonic theory of Allen and Feldman, in r²SCAN+rVV10 without spin, by our plane-wave PAW DFT code. That relaxed the cell's atoms again at its volume, to 0.003 eV/Å, and found its force constants by perturbation theory, at 500 eV and Γ. They were interpolated to 4×4×4 wavevectors, with the long-ranged forces of the Born charges. A mode's diffusivity sums its couplings to the others by the heat flux, and we gave that sum's delta function a Gaussian's standard deviation of 1.1 meV, which is four spacings of the lower half of the modes. The modes have Bose–Einstein statistics, and the structure is frozen at every temperature. Anharmonicity, the long free paths of sound waves, any electrons' heat and a film's interfaces are left out.", "known_error": "It usually reads low, and it failed its check on films. For about 55 bulk oxide glasses at room temperature, it gave a median 0.8 of the measured value, and 0.65 to 1.1 for eight in ten. About a quarter of those were measured as diffusivities, which we multiplied by our own heat capacities. For 19 oxide and nitride films the median was 0.8 too, but that range was 0.5 to 1.6, and it predicted the changes between one laboratory's films no better than assuming none. In–Zn and In–Ga–Zn oxides read 0.45 to 0.75, and no oxide of Hf or Zr could be checked. Other temperatures are nearly unchecked, and the cold values can be much lower still, as Si₃N₄'s was at 100 K.", "at_300_k_w_per_m_k": 0.678, "along_x_y_and_z_at_300_k_w_per_m_k": [0.657, 0.665, 0.712], "by_temperature_w_per_m_k": {"100 K": 0.344, "150 K": 0.463, "200 K": 0.555, "250 K": 0.625, "300 K": 0.678, "400 K": 0.748, "500 K": 0.789, "600 K": 0.814}}, "dielectric_response": {"method": "Perturbation theory in r²SCAN+rVV10 by our DFT code, on a shifted 2×2×2 mesh, with the ions' part from the harmonic modes at Γ. One soft mode can dominate that part in a cell.", "known_error": "These weren't themselves checked against measurements. In 356 oxide cells both constants were a median 2% above those of a method in VASP, whose static constant erred by about 25% against measured oxides. That one was 1.6 to 1.8 times too high for five of nine films with much La or Zr, and only 0.4 to 0.6 of the four highest measured constants, those of Nb₂O₅, SrTa₂O₆, LaLuO₃ and a bismuth borate.", "electronic_dielectric_constant": 4.07, "static_dielectric_constant": 14.9, "mean_born_charges_e": {"Hf": 5.08, "O": -2.29, "W": 5.53}}, "run_times": ["r²SCAN+rVV10 relaxation, perturbation theory with a field and Allen–Feldman sums in our DFT code (98 atoms): 833 s on 16 vCPUs (AMD EPYC)."]}